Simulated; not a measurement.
{"material": "amorphous Al₅₄Hf₄₆ oxynitride with 31% N", "nominal_atomic_percent": {"Al": 21.62, "Hf": 18.42, "N": 18.59, "O": 41.38}, "how_its_cells_were_made": "The learned potential PET-MAD-S 1.6 cooled 6 melts of about 100 atoms (starting temperature 4000 to 4400 K) at 89 to 98 K/ps, with its pressure corrected to DFT's, to 45% of their starting temperature, and then to 300 K in a few ps. VASP, in r²SCAN+rVV10 without spin, then relaxed each glass's atoms and volume at 0 K. Springs kept the hot anions from pairing. So fast a quench leaves more disorder than a real glass has, and the composition may really crystallise or unmix.", "cell": "Number 1 of 6. One cell's values scatter about the glass's.", "atoms_in_the_cell": {"Al": 21, "Hf": 19, "N": 19, "O": 41}, "structure": {"method": "A learned potential's quench, last relaxed in r²SCAN+rVV10 by our DFT code.", "cubic_cell_side_angstrom": 10.691, "positions_angstrom": {"Al": [[3.55, 4.61, 9.91], [8.5, 5.91, 10.39], [9.35, 9.04, 3.55], [6.32, 3.71, 9.31], [1.36, 6.45, 0.77], [4.15, 1.62, 9.25], [3.13, 5.36, 2.26], [6.24, 5.4, 2.44], [9.86, 1.23, 6.79], [3.72, 0.03, 1.47], [7.12, 7.98, 1.27], [7.51, 2.7, 1.52], [3.04, 7.3, 9.13], [4.05, 3.73, 7.27], [10.65, 8.27, 9.45], [10.51, 4.02, 5.88], [3.67, 10.56, 4.87], [4.68, 2.78, 1.49], [5.84, 6.23, 8.54], [10.41, 6.78, 6.89], [4.97, 9.39, 10.21]], "Hf": [[0.65, 3.97, 8.88], [1.01, 9.12, 6.13], [1.31, 0.35, 3.23], [2.25, 1.36, 6.97], [0.92, 1.01, 10.22], [6.64, 10.42, 3.62], [6.52, 1.09, 6.73], [8.79, 5.51, 3.17], [4.63, 8.84, 7.04], [10.67, 3.47, 1.37], [9.13, 1.92, 3.77], [3.97, 8.14, 2.74], [7.79, 9.24, 8.5], [9.09, 10.55, 0.87], [0.79, 6.8, 3.72], [3.19, 6.21, 5.67], [8.55, 1.69, 9.24], [7.25, 7.33, 5.41], [2.32, 3.27, 4.2]], "N": [[7.85, 9.19, 4.62], [2.85, 10.0, 6.45], [1.35, 7.16, 9.8], [3.14, 9.95, 3.27], [0.68, 2.4, 3.18], [4.65, 3.15, 10.29], [7.03, 5.77, 4.08], [1.27, 7.02, 5.75], [2.2, 7.19, 2.25], [2.6, 4.19, 8.38], [9.81, 1.72, 0.41], [4.33, 1.88, 7.34], [7.91, 10.61, 10.0], [8.85, 3.46, 2.51], [10.64, 2.0, 8.34], [6.36, 7.6, 7.36], [8.39, 0.35, 7.42], [10.46, 8.54, 7.64], [7.65, 6.18, 1.39]], "O": [[5.35, 10.39, 5.3], [6.1, 3.66, 2.04], [9.45, 2.61, 5.69], [7.44, 2.91, 10.5], [2.32, 5.31, 3.91], [0.5, 9.05, 4.11], [8.91, 6.76, 6.07], [9.6, 7.31, 3.35], [1.36, 3.14, 6.04], [2.83, 1.41, 4.75], [6.44, 8.44, 10.33], [9.92, 0.1, 3.03], [3.9, 8.85, 8.94], [9.88, 4.68, 10.26], [4.68, 6.14, 2.33], [2.48, 0.95, 8.94], [4.38, 6.23, 9.68], [7.0, 2.51, 8.1], [4.84, 1.18, 2.21], [10.4, 5.0, 4.45], [0.02, 9.82, 10.42], [10.47, 5.03, 7.34], [4.32, 7.69, 4.92], [9.0, 7.56, 9.76], [3.43, 3.57, 2.48], [3.79, 4.28, 5.62], [3.49, 7.06, 7.41], [0.46, 0.44, 5.9], [5.4, 4.6, 7.92], [0.18, 5.52, 1.85], [3.94, 9.03, 0.92], [5.95, 10.17, 7.93], [1.97, 0.55, 1.29], [7.68, 1.03, 2.24], [4.6, 0.4, 10.43], [7.32, 1.37, 4.81], [8.46, 8.97, 1.91], [5.98, 8.73, 2.5], [7.14, 5.36, 9.42], [1.34, 2.97, 10.62], [2.56, 5.14, 0.6]]}}, "density": {"method": "The volume that VASP's r²SCAN+rVV10 gave after the learned potential's quench.", "known_error": "It was 4% from the measured density (root mean square) in 45 oxide glasses and dense films.", "g_per_cm3": 6.63}, "thermal_conductivity": {"method": "Calculated by the harmonic theory of Allen and Feldman, in r²SCAN+rVV10 without spin, by our plane-wave PAW DFT code. That relaxed the cell's atoms again at its volume, to 0.003 eV/Å, and found its force constants by perturbation theory, at 500 eV and Γ. They were interpolated to 4×4×4 wavevectors, with the long-ranged forces of the Born charges. A mode's diffusivity sums its couplings to the others by the heat flux, and we gave that sum's delta function a Gaussian's standard deviation of 1.4 meV, which is four spacings of the lower half of the modes. The modes have Bose–Einstein statistics, and the structure is frozen at every temperature. Anharmonicity, the long free paths of sound waves, any electrons' heat and a film's interfaces are left out.", "known_error": "It usually reads low, and it failed its check on films. For about 55 bulk oxide glasses at room temperature, it gave a median 0.8 of the measured value, and 0.65 to 1.1 for eight in ten. About a quarter of those were measured as diffusivities, which we multiplied by our own heat capacities. For 19 oxide and nitride films the median was 0.8 too, but that range was 0.5 to 1.6, and it predicted the changes between one laboratory's films no better than assuming none. In–Zn and In–Ga–Zn oxides read 0.45 to 0.75, and no oxide of Hf or Zr could be checked. Other temperatures are nearly unchecked, and the cold values can be much lower still, as Si₃N₄'s was at 100 K.", "at_300_k_w_per_m_k": 0.756, "along_x_y_and_z_at_300_k_w_per_m_k": [0.764, 0.768, 0.734], "by_temperature_w_per_m_k": {"100 K": 0.313, "150 K": 0.463, "200 K": 0.587, "250 K": 0.683, "300 K": 0.756, "400 K": 0.851, "500 K": 0.907, "600 K": 0.941}}, "dielectric_response": {"method": "Perturbation theory in r²SCAN+rVV10 by our DFT code, on a shifted 2×2×2 mesh, with the ions' part from the harmonic modes at Γ. One soft mode can dominate that part in a cell.", "known_error": "These weren't themselves checked against measurements. In 356 oxide cells both constants were a median 2% above those of a method in VASP, whose static constant erred by about 25% against measured oxides. That one was 1.6 to 1.8 times too high for five of nine films with much La or Zr, and only 0.4 to 0.6 of the four highest measured constants, those of Nb₂O₅, SrTa₂O₆, LaLuO₃ and a bismuth borate.", "electronic_dielectric_constant": 4.25, "static_dielectric_constant": 14.6, "mean_born_charges_e": {"Al": 2.83, "Hf": 4.56, "N": -2.74, "O": -2.29}}, "run_times": ["r²SCAN+rVV10 relaxation, perturbation theory with a field and Allen–Feldman sums in our DFT code (100 atoms): 542 s on 16 vCPUs (AMD EPYC)."]}